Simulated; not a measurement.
{"formula": "ZrVNi", "space_group": "Imma", "property": "orbital make-up of the electronic states", "method": {"name": "r²SCAN, with Löwdin's projections of the states", "program": "our DFT code", "known_error": "In our tests on 61 crystals, our DFT code and VASP agreed within 0.05 eV on a centre and 1 point on a share nine times in ten, but another choice of orbitals often changes a share by 10 to 60% of itself, and typically moves a centre by 0.1 eV, or by 0.3 for an early metal's d and 0.7 for a metal's p."}, "notes": ["Our DFT code projects the states on free atoms' orbitals, made orthogonal by Löwdin's method, and our own script averages over energy, so counts and shares are approximate.", "A shell's centre is the mean energy of the middle 80% of its filled states, over all its element's atoms, and its marks are the means around their 10% and 90% points. Its count includes its share of the bonds, so a formally empty shell has one too.", "Energies are from the Fermi level, and states are counted down to −12 eV, or −17 for Zr 4d and V 3d. A shell may have gaps between its marks, so its centre is a mean and needn't be a level. Weight in a distant band can pull a mark far out, and the centre too.", "Densities of states are of both spins, and are converged to about 5%, except beside narrow peaks and in dips. Those at the Fermi level are averaged over about 0.1 eV, so beside a steep edge they take in its tail.", "The rest of the states lies in shells that aren't named, such as most elements' outer s, or in no orbital, as between the atoms. Most metals' empty p shells aren't projected on, so their neighbours' counts and shares take in part of that weight.", "The remaining notes are on the crystal's structure and ground state.", "r²SCAN can give a metal moments that are too large, or that the real one lacks, and can choose the wrong order."], "caution": "The crystal's structure or ground state is in some doubt; see the notes after the results.", "structure": {"cell": {"a": 4.852, "b": 5.155, "c": 7.328}, "sites": [["Zr", "4e", 0, 0.25, 0.6209], ["V", "4c", 0.25, 0.25, 0.25], ["Ni", "4a", 0, 0, 0]], "relaxed_in": "r²SCAN", "starting_structure": "a calculated one from the Alexandria database"}, "values": {"filled_shells": {"Zr 4d": {"electrons_per_atom": 3.2, "centre_eV": -1.95, "lower_mark_eV": -4.0, "upper_mark_eV": -0.3}, "V 3d": {"electrons_per_atom": 4.0, "centre_eV": -1.54, "lower_mark_eV": -3.5, "upper_mark_eV": -0.3}, "Ni 3d": {"electrons_per_atom": 8.7, "centre_eV": -2.47, "lower_mark_eV": -3.5, "upper_mark_eV": -1.3}}, "states_at_the_fermi_level_per_eV_per_atom": 1.21, "mean_states_per_eV_per_atom_in_ranges_from_the_fermi_level": {"−1.5 to 0 eV": 1.16, "−0.3 to 0 eV": 1.14, "0 to 0.3 eV": 1.2, "0 to 1.5 eV": 1.04}, "shares_at_the_fermi_level_percent": {"V 3d": 40, "Zr 4d": 30, "Ni 3d": 20, "the rest": 10}, "states_at_the_fermi_level_per_eV_per_atom_of_its_element": {"Zr 4d": 1.1, "V 3d": 1.46, "Ni 3d": 0.72}}, "ground_state": {"method": "r²SCAN", "program": "our DFT code", "energy_above_hull_meV_per_atom": 99, "magnetic_order": "ferrimagnetic", "kind_of_order_is_decided_in_this_method": false}, "notes_on_the_results": {"notes": ["Within 1.5 eV of the Fermi level the density of states, per eV and atom and averaged over about 0.1 eV, is highest (1.76) at −1.45 eV. Within 1.5 eV of the Fermi level it is lowest (0.76) at +1.10 eV.", "The remaining notes are on the crystal's structure and ground state.", "Another structure of this formula, one from the Materials Project in space group Amm2, lies 22 meV per atom below the crystal.", "The magnetic order is undecided, since the lowest states are too close to rank with confidence.", "In its magnetic order, a distortion shifts atoms by up to 0.02 Å, which is averaged out in the structure that is given."]}, "run_times": {"this_property": ["Our DFT code, r²SCAN single point with density of states (12 atoms, 280 k-points, 1,638-point k-mesh for the density of states, spin-polarised): 97 s on 16 vCPUs (Intel Xeon)."]}}